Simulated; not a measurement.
{"formula": "GaPO4", "space_group": "P3_121", "property": "point defect", "of": {"defect": "interstitial Li"}, "method": {"name": "r²SCAN supercell at one k-point, searched from several starting structures in PBEsol, corrected for its size, and set against HSE06's band edges", "program": "VASP 6.6.1, with our DFT code for the band edges and the permittivity, and pydefect 0.10.1 for the correction", "known_error": "This sort of defect wasn't checked systematically, but donors' levels deeper than 0.1 eV were 0.4 eV from measured ones on average, and anion vacancies' 0.6 eV; formation energies were 0.5 eV off for Schottky and Frenkel pairs, nearly all in halides, and a like calculation of neutral oxygen vacancies was 0.8 eV off."}, "notes": ["Charges from +1 to −1 were calculated, in a supercell of 72 atoms whose images lie 9.8 Å apart. There, at one mean-value k-point, away from Γ, VASP relaxed seven defect structures with PBEsol, and then, with r²SCAN, the best at each charge that the defect held. A relaxation stops, often at its first step in the second functional, once it is predicted to gain under 4 meV more in the first or 8 meV in the second, and that gain is counted. One that runs out of steps may have up to 50 meV left. The size correction (after Kumagai and Oba) uses a static permittivity of 5.5 to 5.6 by axis.", "Only its likeliest places were calculated, so a lower one may have been missed. Only the nearest neighbours are listed, so longer bonds may be left out. HSE06 often makes so wide a gap too narrow, by a few tenths of an eV or, in the widest, by over 2 eV, so levels may lie further from one edge or both than is given, and one just inside the true gap may be missed. The edges' error also passes into the formation energies of charged states, and of those with a shallow or localised carrier.", "The remaining notes are on the crystal's structure and ground state.", "The gap in r²SCAN is typically 20 to 30% too narrow, by our tests."], "caution": "Some of these results are doubtful; see the notes after them.", "structure": {"cell": {"a": 4.904, "c": 11.082}, "sites": [["Ga", "3a", 0.4561, 0, "1/3"], ["P", "3b", 0.4559, 0, "5/6"], ["O", "6c", 0.0886, 0.6808, 0.2746], ["O", "6c", 0.1343, 0.7259, 0.7951]], "relaxed_in": "r²SCAN", "starting_structure": "a measured one from the Crystallography Open Database"}, "values": {"host_band_gap_eV": 6.68, "stable_charges": [1, 0], "further_charges_may_be_stable": true, "transition_levels": [{"charges": "+1/0", "above_valence_band_eV": 5.04, "below_conduction_band_eV": 1.64, "kind": "electron localised at the defect"}], "formation_energy_with_fermi_level_at_valence_band_top_eV": {"+1": -3.31, "0": 1.73}, "formation_energy_with_fermi_level_in_mid_gap_eV": 0.03, "growth_for_these_energies": {"favours_the_defect": "most", "chemical_potentials_from_elements_at_0_K_eV": {"Li": -2.42}, "in_equilibrium_with": ["solid Ga₃O₃(PO₄) from the Materials Project", "solid GaP from the Materials Project", "solid Li₃PO₄ from the Materials Project"]}, "unpaired_electrons": {"+1": 0, "0": 1}, "capture_of_a_carrier": {"charge_before": 0, "captures": "hole", "zero_phonon_line_eV": 5.04, "relaxation_energy_eV": 2.49, "mean_phonon_energy_meV": 53, "huang_rhys_factor": 47.2, "classical_barrier_to_nonradiative_capture_eV": 0.65, "emission_peak_if_radiative_eV": 2.55, "emission_width_at_300_K_eV": 0.97}}, "ground_state": {"method": "r²SCAN", "program": "our DFT code", "energy_above_hull_meV_per_atom": 0, "magnetic_order": "none"}, "notes_on_the_results": {"notes": ["Aligned by the mean electrostatic potential, HSE06's valence-band top lies 0.86 eV below r²SCAN's, and its conduction-band bottom 0.43 eV above r²SCAN's, whose gap is 5.39 eV with the supercell's settings. Unless it is said below, a deep level stays put while those edges move, so its depth changes by that edge's shift.", "At the level (+1/0) the electron is localised on a single Ga (one with 4 O neighbours). Its energy is taken from the orbital that it fills, in the distorted cell with that orbital empty, since r²SCAN would spread it out, and moves with the conduction-band bottom from r²SCAN to HSE06.", "At a charge of +1, it has 4 O at 1.95 Å. At a charge of −1, it has 4 O at 1.89 to 2.24 Å, and 2 O atoms have moved 1.2 to 1.5 Å off their sites. At a charge of 0 the defect has the localised electron. 55% of its orbital is on one Ga, with 28% in all on two O nearby. The Ga's 4 bonds to O, of 1.81 to 1.86 Å, lengthen by between 0.12 and 0.21 Å. The Ga moves 0.63 Å relative to those neighbours. Farther out, one Li at 2.98 Å moves most, by 1.00 Å.", "From its element at 0 K, whatever else that would form, it costs 2.42 eV less.", "At a charge of 0 the defect can capture a hole from the valence-band top, which frees 5.04 eV. The atoms then move, by 8.0 amu^½ Å in mass-weighted distance, and give 2.49 eV to phonons, so the emission peaks at 2.55 eV. Of that relaxation, 0.36 eV is the correction for the cell's size, mostly for the ions' polarisation beyond it. The motion and its forces are only those within the cell. By the forces that set off that motion, the phonons' mean energy is 53 meV, and so the Huang–Rhys factor is 47. That makes the band 0.85 eV wide at half its height in the cold, and 0.97 eV at 300 K. The two states' parabolas cross 0.65 eV up, which is the classical barrier to capture without light. Any error in HSE06's gap passes into these energies. Stiff modes rule the phonons' mean energy, so the Huang–Rhys factor is a lower bound. The hole is taken from its band's edge, though by this method it first traps itself in this crystal, by 0.93 eV, which would lower the zero-phonon line by as much. In our tests in GaN, this method's emission peaks were 0.15 to 0.9 eV too low.", "At a charge of −1 the defect has more electrons than its kind usually holds. The extra electrons may be trapped on the host's atoms beside it, and no run shows whether they would be lower if trapped far away.", "A charge more negative than 0 would be unusual for this defect, and isn't counted. By this method an electron also traps itself in the perfect crystal, by 0.41 eV, so no more than the rest of its depth binds it to the defect. Whether a charge more negative than 0 is stable isn't known, since that turns on an energy that this method can't give.", "These numbers aren't settled, and are only for information. With the Fermi level at the valence-band top, the formation energy came out at 7.48 eV at a charge of −1. Counted from the valence-band top, the runs put the level (0/−1) at 5.75 eV.", "O₂ is taken as no richer than at 1000 K and 1 bar, and all else is at 0 K. With the Fermi level less than 3.31 eV above the valence-band top its energy is below zero, so it would form until it had pushed the Fermi level back."]}, "run_times": {"this_property": ["Our DFT code, r²SCAN single point (18 atoms, 50 k-points): 16 s on 4 vCPUs (Intel Xeon).", "Our DFT code, HSE06 single point with band energies (18 atoms, 36 k-points, bands at 1 k-point): 44 s on 16 vCPUs (AMD EPYC).", "Our DFT code, r²SCAN single point with band energies (18 atoms, 108 k-points, bands at 4 k-points): 16 s on 4 vCPUs (AMD EPYC).", "Our DFT code, r²SCAN DFPT Γ-point phonons, permittivity and Born charges with their ground state (18 atoms, 50 k-points, further k-points of its own for the field's response): 2.3 min on 4 vCPUs (Intel Xeon Platinum 8259CL).", "pydefect, finite-size charge corrections, 11 runs: 2 to 3 s each on 4 vCPUs, summing to 27 s.", "Its runs, timed or not, include those on the perfect crystal, and any on an element, but not those behind its hull of competing phases."]}}